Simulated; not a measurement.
{"formula": "Ca3OSe2", "space_group": "C2/c", "property": "refractive index and optical absorption", "method": {"name": "r²SCAN by independent particles, moved to HSE06's gap, without excitons, local fields, phonons or spin–orbit coupling", "program": "dft", "known_error": "In our tests on 54 crystals with direct gaps over 1.2 eV, it missed the refractive index measured below the gap by 3% on average, while Abbe numbers were about a quarter too high, and absorption near the edge was often only half the measured."}, "notes": ["The onsets share the error of HSE06's gap. In our tests on 150 semiconductors to which it gave 1 to 4 eV, HSE06 missed the measured gap by 0.3 eV on average, and was up to about 1 eV too narrow in ionic ones.", "The remaining notes are on the crystal's structure and ground state.", "The gap in r²SCAN is typically 20 to 30% too narrow, by our tests."], "caution": "Some of these results are doubtful; see the notes after them.", "structure": {"cell": {"a": 6.369, "b": 12.688, "c": 13.916, "beta": 94.04}, "sites": [["Ca", "4e", 0, 0.0107, 0.25], ["Ca", "4e", 0, 0.4027, 0.25], ["Ca", "8f", 0.1859, 0.3281, 0.8681], ["Ca", "8f", 0.2321, 0.0953, 0.5349], ["O", "8f", 0.2241, 0.4966, 0.8368], ["Se", "8f", 0.2227, 0.207, 0.3464], ["Se", "8f", 0.2384, 0.1042, 0.9258]], "relaxed_in": "r²SCAN", "starting_structure": "a calculated one from the Alexandria database"}, "values": {"refractive_index_at_long_wavelengths": 2.14, "electronic_permittivity": 4.57, "refractive_index_at_589_nm": 2.23, "refractive_index_at_589_nm_by_polarisation": {"along b": 2.21, "at 29° from a": 2.24, "at 33° from c": 2.25}, "birefringence_at_long_wavelengths": 0.037, "birefringence_at_589_nm": 0.048, "abbe_number": 17, "onset_of_direct_absorption_at_1_per_μm_eV": 3.96, "onset_above_band_gap_eV": 0.13, "onset_of_direct_absorption_at_10_per_μm_eV": 4.32, "direct_absorption_at_589_nm_per_μm": 0, "efficiency_of_an_ideal_solar_cell_0.5_μm_thick_by_direct_absorption_percent": 0.1}, "ground_state": {"method": "r²SCAN", "program": "dft", "energy_above_hull_meV_per_atom": 103, "magnetic_order": "none"}, "notes_on_the_results": {"notes": ["Every transition is moved up by 0.37 eV, which makes the least direct gap 3.83 eV, as in HSE06. That is also its band gap.", "The transition across r²SCAN's least direct gap, at Γ, is forbidden or nearly so: its Kane energy 2|p|²/m is under 0.01 eV. The first transition at that point whose mean Kane energy is 1 eV or more lies 0.09 eV higher.", "Some polarisation reaches 1 per μm at 3.93 eV, and at 4.09 eV all of them do, a spread of 0.16 eV. The first polarisation lies at 25° from a and the last at 31° from c, 80° apart.", "Up to 11 eV, the mean ε₂, smoothed by 0.1 eV, has a peak of 8.2 at 6.0 eV.", "Spin–orbit coupling, which is left out, narrows the least direct gap by 0.10 eV, and may move the onsets by as much."]}, "run_times": {"this_property": ["HSE06 single point with band energies (24 atoms, 12 k-points, bands at 5 k-points): 36 s on 16 vCPUs (AMD EPYC).", "r²SCAN single point with independent-particle optics (24 atoms, 30 k-points, 300 bands, k·p interpolation between the k-points): 3.2 min on 4 vCPUs (AMD EPYC).", "r²SCAN single point with independent-particle optics (24 atoms, 30 k-points, 1 k-point for the optics, 107 empty bands): 55 s on 4 vCPUs (AMD EPYC).", "Together these used 26 vCPU-minutes."]}}